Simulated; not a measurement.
{"material": "amorphous SiO₂/largely crystalline HfO₂ with an oxide layer of 50% Ce and 50% Gd, at 10.9×10¹⁴ cations/cm²", "family": "thinner and thicker dipole layers between amorphous silica and largely crystalline hafnia", "design": {"dopant": "Ce", "codopant": "Gd", "share": 50, "cations": 12}, "added_cations_1e14_per_cm2": {"Ce": 5.44, "Gd": 5.44}, "method": "Learned potentials made this structure. NEP89 quenched the two films, and PET-MAD relaxed them, and then, with every mass set to 25 u, melted the middle of the stack at 5000 K, held it at 3200 K for 4.5 ps, cooled it to 1400 K in 9 ps and then to 100 K, and relaxed it. r²SCAN in VASP at 420 eV (PAW, Γ point, dipole correction) then relaxed it for up to 12 steps, towards 0.12 eV/Å. Atoms tagged 0 stayed where the potentials put them, and those tagged 2 moved as one body. A threshold shift is the vacuum step of a blank, which is the same stack with a layer of HfO₂, less this stack's. The learned potential is poor for open 4f shells, so it melted Y in place of Gd, and only the DFT relaxation tells the two apart. There Gd is trivalent, with its 4f electrons held in the core, so their levels are left out of the gap. Our DFT code has no PAW file of Eu, Gd or Yb with 4f in the core, so VASP calculated these cells. The undoped ones are our DFT code's. The blank's layer has as many cations as this one. What HSE06 adds to the blank is taken from a blank with eight. No cell was tested for whether bonds still join the silica to the hafnia.", "check_against_measurements": "At this dose the method failed its check. With La, Al and Y, mean shifts from the blank were 0.37 V off, where predicting no shift gives 0.29, though the three came out in the measured order. From the stack with no layer, which wasn't the check's zero, they were 0.20 V off. The measured values were interpolated or scaled from other doses, and the other elements and quantities are unchecked at this one. No measured shift was compared for Ce. Measured with Gd alone, in other stacks: about −0.35 V from a cap of unknown dose, though +0.11 V without the gate's silicon overlayer (Caraveo-Frescas et al., Applied Physics Letters, 2012).", "limits": "There is no silicon channel, gate metal or fixed charge, and the layer was put at the interface by hand. The potentials have no explicit long-range electrostatics. PET-MAD's energies favour large dipoles more than r²SCAN's do, so it probably exaggerates differences between layers. The slab's free faces can set its gap. The melt's height is fixed by an assumed volume for each oxide, which the added thickness mostly repeats.", "note": "This is one small glass. Its step scatters from glass to glass by 0.6 to 1.2 V, depending on the layer, so only the mean of many is a prediction. A state's shares are of its weight inside VASP's PAW spheres, and another division would give other shares.", "zero_of_the_shifts": "The blank only adds HfO₂ to HfO₂, which should shift nothing, yet its vacuum step lies 0.41 ± 0.05 V from that of the stack with no layer, for an unknown cause. So the zero of these shifts is unsure by about that much, and those from the blank were mostly more negative than the measured ones.", "threshold_shift_of_all_cells_V": {"mean": -0.702, "standard_error": 0.07, "cells": 125, "mean_from_the_stack_with_no_layer": -0.285}, "r2SCAN": {"vacuum_step_hafnia_less_silica_eV": -0.292, "slab_gap_eV": 1.583, "highest_filled_state_shares": {"O": 0.95, "Si": 0.0, "Hf": 0.05, "Ce": 0.0, "Gd": 0.0}, "lowest_empty_state_shares": {"O": 0.01, "Si": 0.0, "Hf": 0.0, "Ce": 0.99, "Gd": 0.0}, "threshold_shift_V": -0.965, "largest_force_left_eV_per_angstrom": 0.489, "dopants": {"Ce": {"effective_coordination_number": 5.2, "oxygen_bond_angstrom": 2.25, "share_of_its_oxygens_on_Si": 0.25, "share_of_its_oxygens_on_Hf": 0.46}, "Gd": {"effective_coordination_number": 5.18, "oxygen_bond_angstrom": 2.281, "share_of_its_oxygens_on_Si": 0.18, "share_of_its_oxygens_on_Hf": 0.64}}, "Si_O_Si_bridges": 43, "oxygens_on_one_Si": 10, "O_O_bonds": 0}, "HSE06_on_that_structure": {"slab_gap_eV": 3.075}, "structure_from_the_learned_potentials": {"cell_angstrom": [10.5, 10.5, 31.0], "elements": "O Si Si O O Si Si O O Si O O Si O O O O O Si O O O O O O O O O Si O O Si O O O Si Si O O O Si O O O Si O O Si O O Si Si Si O Si O O O O Si O O Si Si Si O Si Si O O O O Hf Hf O Hf Hf O O O Hf Hf O O O O O O O O O O Hf O O O Hf Hf Hf O O O O O O Hf O Hf O O O O O O O O O Hf Hf Hf O O O Hf O O O Hf O O Hf Hf Hf O O Hf O O Hf O O Hf O Hf O O Ce O O Gd Gd Ce O Ce Ce O O O O O O O Gd O Gd Gd Gd Ce O O O O O O O Ce O", "tags": "100010111110100100110000101010101110111100001000010111000110101000100110121112112212122212122221121221112221121211222221211111121211212222111122111111111111111111111111111111111", "positions_angstrom": [[10.447, 0.294, 9.781], [2.773, 7.508, 6.157], [5.548, 6.995, 6.961], [3.584, 1.217, 7.902], [2.458, 1.23, 10.262], [3.217, 6.475, 8.667], [0.145, 4.277, 10.245], [0.522, 2.861, 9.542], [4.393, 10.087, 9.932], [4.984, 9.413, 11.299], [8.192, 2.41, 9.48], [2.497, 7.604, 7.756], [0.865, 1.496, 10.334], [8.548, 8.969, 5.999], [0.393, 4.509, 6.736], [10.429, 7.332, 12.723], [6.854, 7.806, 7.473], [10.115, 5.268, 9.098], [3.856, 1.044, 9.469], [6.175, 10.476, 11.975], [9.142, 8.653, 8.569], [6.147, 5.694, 6.199], [2.276, 0.732, 5.77], [8.913, 0.657, 7.536], [1.444, 4.751, 11.072], [10.33, 0.14, 5.392], [0.498, 1.744, 11.888], [8.212, 4.478, 7.443], [0.812, 0.736, 13.154], [4.796, 1.503, 5.62], [9.318, 4.138, 11.179], [2.027, 4.667, 6.689], [2.948, 6.745, 10.23], [8.741, 9.169, 11.678], [4.955, 2.149, 9.931], [0.05, 9.358, 8.99], [5.316, 3.723, 9.682], [6.22, 8.412, 10.843], [3.921, 9.263, 12.467], [1.256, 9.376, 15.181], [6.69, 4.342, 6.9], [7.545, 0.778, 5.276], [4.416, 7.71, 6.005], [2.776, 3.269, 6.28], [7.334, 9.64, 11.049], [5.593, 3.934, 8.042], [2.401, 5.958, 5.721], [9.656, 5.201, 7.551], [9.346, 6.672, 6.94], [7.869, 2.382, 12.242], [8.824, 0.057, 6.004], [2.952, 5.397, 11.17], [10.308, 8.614, 11.76], [0.453, 8.392, 10.255], [1.202, 10.078, 6.097], [2.55, 5.073, 8.177], [4.798, 6.534, 8.321], [0.784, 9.724, 12.485], [4.076, 4.495, 10.385], [6.364, 1.635, 6.033], [6.641, 4.098, 10.545], [6.475, 1.238, 7.615], [7.979, 3.232, 10.888], [3.366, 1.736, 6.386], [7.773, 1.135, 8.598], [0.888, 9.844, 7.687], [0.534, 7.476, 18.266], [8.456, 7.984, 7.265], [6.737, 3.186, 5.788], [3.209, 5.723, 12.708], [7.493, 10.472, 9.688], [1.851, 8.677, 5.504], [4.635, 3.165, 21.565], [4.569, 2.132, 25.298], [9.044, 7.42, 15.84], [8.125, 3.265, 21.591], [1.024, 8.626, 21.571], [2.818, 0.983, 25.723], [9.828, 2.14, 20.966], [6.309, 7.302, 21.668], [2.816, 10.049, 24.195], [6.321, 10.048, 24.194], [1.016, 4.582, 20.178], [4.568, 3.385, 23.717], [6.56, 1.994, 21.7], [6.321, 8.675, 25.664], [9.819, 8.674, 25.675], [8.079, 8.637, 23.712], [6.345, 6.651, 17.752], [2.816, 6.236, 25.724], [7.981, 9.72, 20.135], [4.569, 0.66, 23.908], [9.816, 4.794, 24.2], [8.068, 5.912, 23.904], [6.32, 0.983, 25.722], [1.17, 10.043, 20.061], [8.097, 8.401, 21.599], [4.568, 7.382, 25.295], [2.792, 5.809, 20.39], [1.06, 8.636, 23.712], [8.071, 3.387, 23.715], [1.078, 7.232, 19.826], [4.45, 4.44, 20.033], [3.767, 9.378, 17.632], [1.068, 0.663, 23.906], [2.815, 4.796, 24.202], [4.567, 5.91, 23.909], [0.973, 3.204, 21.621], [6.289, 4.474, 22.012], [6.32, 3.424, 25.67], [2.848, 9.813, 22.041], [8.07, 0.663, 23.903], [4.685, 9.774, 20.126], [9.854, 7.223, 21.703], [1.067, 3.385, 23.719], [2.814, 8.675, 25.663], [6.318, 6.234, 25.722], [8.07, 2.13, 25.297], [6.318, 4.796, 24.199], [8.847, 2.739, 13.974], [4.569, 8.635, 23.712], [9.958, 8.725, 18.201], [2.725, 7.296, 21.8], [6.349, 0.5, 20.383], [6.33, 9.786, 22.118], [9.83, 9.73, 22.093], [9.788, 4.518, 22.109], [8.07, 7.382, 25.295], [3.836, 7.866, 15.206], [9.814, 3.422, 25.673], [8.119, 7.59, 17.666], [3.01, 0.481, 20.177], [1.065, 7.383, 25.296], [2.864, 4.504, 22.063], [9.815, 6.231, 25.724], [9.819, 10.044, 24.197], [9.818, 0.979, 25.724], [1.066, 5.911, 23.908], [4.554, 8.357, 21.583], [2.597, 2.036, 21.416], [4.705, 1.795, 20.026], [9.76, 5.797, 20.269], [2.818, 3.425, 25.674], [1.067, 2.129, 25.301], [7.488, 1.994, 15.256], [7.973, 4.553, 14.37], [2.474, 4.045, 14.505], [9.952, 6.224, 18.174], [1.739, 7.685, 17.27], [6.499, 0.914, 16.871], [6.285, 5.871, 20.014], [3.652, 3.495, 17.85], [7.425, 1.271, 18.848], [3.934, 7.208, 17.3], [2.389, 7.765, 13.842], [8.159, 7.136, 19.79], [2.851, 5.476, 18.325], [4.084, 4.943, 15.974], [0.08, 3.804, 14.21], [7.683, 9.458, 16.968], [4.625, 0.519, 15.586], [10.003, 0.924, 14.107], [4.449, 0.952, 13.546], [8.174, 4.501, 20.037], [9.79, 5.919, 14.375], [5.967, 3.959, 15.233], [9.656, 0.361, 19.314], [9.736, 9.726, 15.85], [4.34, 7.097, 19.85], [2.259, 1.126, 13.755], [1.481, 6.088, 14.799], [2.622, 1.395, 18.405], [4.511, 3.088, 13.875], [10.427, 0.584, 17.157], [5.532, 2.932, 17.127], [2.607, 0.194, 16.547], [2.458, 2.753, 16.136]]}, "structure_after_r2SCAN": {"cell_angstrom": [10.5, 10.5, 31.0], "elements": "O Si Si O O Si Si O O Si O O Si O O O O O Si O O O O O O O O O Si O O Si O O O Si Si O O O Si O O O Si O O Si O O Si Si Si O Si O O O O Si O O Si Si Si O Si Si O O O O Hf Hf O Hf Hf O O O Hf Hf O O O O O O O O O O Hf O O O Hf Hf Hf O O O O O O Hf O Hf O O O O O O O O O Hf Hf Hf O O O Hf O O O Hf O O Hf Hf Hf O O Hf O O Hf O O Hf O Hf O O Ce O O Gd Gd Ce O Ce Ce O O O O O O O Gd O Gd Gd Gd Ce O O O O O O O Ce O", "tags": "100010111110100100110000101010101110111100001000010111000110101000100110121112112212122212122221121221112221121211222221211111121211212222111122111111111111111111111111111111111", "positions_angstrom": [[10.465, 0.273, 9.807], [2.773, 7.508, 6.157], [5.548, 6.995, 6.961], [3.584, 1.217, 7.902], [2.488, 1.218, 10.243], [3.217, 6.475, 8.667], [0.142, 4.267, 10.245], [0.52, 2.834, 9.579], [4.387, 10.036, 9.906], [4.974, 9.266, 11.226], [8.208, 2.447, 9.404], [2.497, 7.604, 7.756], [0.9, 1.468, 10.356], [8.548, 8.969, 5.999], [0.393, 4.509, 6.736], [10.351, 7.184, 12.584], [6.854, 7.806, 7.473], [10.115, 5.268, 9.098], [3.883, 1.007, 9.459], [6.167, 10.296, 11.97], [9.142, 8.653, 8.569], [6.147, 5.694, 6.199], [2.276, 0.732, 5.77], [8.913, 0.657, 7.536], [1.449, 4.738, 11.072], [10.33, 0.14, 5.392], [0.614, 1.657, 11.94], [8.212, 4.478, 7.443], [0.832, 0.519, 13.122], [4.796, 1.503, 5.62], [9.313, 4.118, 11.184], [2.027, 4.667, 6.689], [2.972, 6.707, 10.239], [8.745, 9.067, 11.584], [5.008, 2.088, 9.9], [0.05, 9.358, 8.99], [5.34, 3.668, 9.674], [6.236, 8.33, 10.691], [3.922, 9.014, 12.38], [1.119, 9.025, 15.002], [6.69, 4.342, 6.9], [7.545, 0.778, 5.276], [4.416, 7.71, 6.005], [2.776, 3.269, 6.28], [7.333, 9.555, 10.983], [5.593, 3.934, 8.042], [2.401, 5.958, 5.721], [9.656, 5.201, 7.551], [9.346, 6.672, 6.94], [7.954, 2.15, 12.086], [8.824, 0.057, 6.004], [2.986, 5.329, 11.131], [10.296, 8.482, 11.657], [0.481, 8.309, 10.168], [1.202, 10.078, 6.097], [2.55, 5.073, 8.177], [4.798, 6.534, 8.321], [0.791, 9.567, 12.368], [4.064, 4.418, 10.319], [6.364, 1.635, 6.033], [6.642, 4.047, 10.58], [6.475, 1.238, 7.615], [7.998, 3.178, 10.857], [3.366, 1.736, 6.386], [7.773, 1.135, 8.598], [0.888, 9.844, 7.687], [0.483, 6.848, 17.896], [8.456, 7.984, 7.265], [6.737, 3.186, 5.788], [3.321, 5.593, 12.658], [7.496, 10.493, 9.696], [1.851, 8.677, 5.504], [4.595, 2.355, 21.165], [4.545, 1.331, 24.86], [8.823, 7.118, 15.639], [8.096, 2.461, 21.136], [1.004, 7.884, 21.165], [2.794, 0.183, 25.284], [9.859, 1.381, 20.692], [6.268, 6.519, 21.253], [2.792, 9.249, 23.757], [6.298, 9.247, 23.755], [1.011, 3.861, 19.769], [4.545, 2.584, 23.278], [6.462, 1.218, 21.438], [6.297, 7.874, 25.225], [9.795, 7.873, 25.236], [8.056, 7.836, 23.274], [6.228, 6.334, 17.371], [2.793, 5.435, 25.286], [7.82, 8.807, 19.565], [4.545, -0.14, 23.469], [9.792, 3.994, 23.761], [8.044, 5.112, 23.466], [6.296, 0.182, 25.283], [1.159, 9.362, 19.774], [8.06, 7.592, 21.169], [4.544, 6.582, 24.857], [2.711, 5.11, 20.076], [1.037, 7.836, 23.274], [8.047, 2.586, 23.276], [1.093, 6.568, 19.424], [4.319, 3.718, 19.691], [3.144, 9.134, 17.738], [1.044, -0.137, 23.468], [2.791, 3.995, 23.764], [4.543, 5.109, 23.47], [1.023, 2.446, 21.218], [6.26, 3.694, 21.549], [6.296, 2.624, 25.231], [2.891, 9.048, 21.583], [8.047, -0.137, 23.465], [4.75, 8.995, 19.724], [9.843, 6.456, 21.261], [1.044, 2.585, 23.281], [2.79, 7.875, 25.225], [6.295, 5.434, 25.284], [8.047, 1.33, 24.859], [6.295, 3.996, 23.76], [8.836, 2.493, 13.859], [4.546, 7.834, 23.274], [9.959, 8.138, 17.872], [2.688, 6.554, 21.457], [6.33, -0.254, 20.102], [6.363, 8.989, 21.708], [9.731, 8.964, 21.587], [9.746, 3.75, 21.665], [8.046, 6.582, 24.856], [3.82, 7.781, 15.149], [9.79, 2.622, 25.235], [7.986, 7.288, 17.521], [3.031, -0.325, 19.675], [1.041, 6.583, 24.858], [2.797, 3.754, 21.678], [9.792, 5.43, 25.286], [9.795, 9.244, 23.759], [9.794, 0.179, 25.286], [1.042, 5.11, 23.47], [4.533, 7.612, 21.19], [2.663, 1.301, 21.018], [4.765, 1.018, 19.543], [9.733, 5.015, 19.852], [2.794, 2.624, 25.236], [1.044, 1.329, 24.863], [7.448, 1.762, 15.113], [7.945, 4.286, 14.121], [2.442, 3.844, 14.342], [9.918, 5.611, 17.76], [1.654, 7.024, 16.836], [6.536, 0.864, 16.88], [6.253, 5.081, 19.593], [3.556, 3.001, 17.634], [7.571, 0.838, 18.922], [3.814, 6.838, 17.18], [2.393, 7.583, 13.733], [8.134, 6.343, 19.41], [2.796, 4.966, 18.002], [3.926, 4.729, 15.678], [0.042, 3.528, 14.135], [7.684, 9.226, 16.801], [4.575, 0.417, 15.784], [9.985, 0.67, 14.024], [4.535, 0.678, 13.682], [8.179, 3.742, 19.617], [9.709, 5.668, 14.181], [5.953, 3.893, 15.12], [9.648, -0.331, 19.156], [9.562, 9.314, 15.617], [4.273, 6.387, 19.498], [2.286, 0.745, 13.783], [1.425, 5.833, 14.454], [2.422, 1.089, 18.261], [4.548, 2.826, 13.786], [10.42, 0.109, 16.964], [5.679, 2.932, 17.083], [2.297, 0.02, 16.378], [2.322, 2.433, 15.952]]}, "run_times": ["melt and quench of 2 cells with the learned potential PET-MAD, 64 runs (177 atoms): 2,506 to 5,642 s each on 4 vCPUs (AMD EPYC, Intel Xeon).", "r²SCAN relaxation in VASP, 128 runs (177 atoms): 2,319 to 20,330 s each on 16 vCPUs (AMD EPYC, Intel Xeon).", "HSE06 single point in VASP, 4 runs (177 atoms): 1,984 to 5,320 s each on 16 vCPUs (AMD EPYC)."]}